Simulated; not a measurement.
{"step": "BHCl* → BH* + Cl*", "face": "Rh(211)", "about": "Part of a network of reactions for the thermal atomic layer deposition of Rh on itself. The slab was cut from the crystal at rev-vdW-DF2's lattice (a = 3.811 Å), and is 8.4 Å thick, with its lowest 50% of atoms held. It has (111) terraces three atoms wide, between (100) steps. In rev-vdW-DF2's tests of this slab with Cl, CO and an adatom, a finer k-mesh than the energies' moved an energy of adsorption by up to 0.02 eV (1.3%), a wider cell (where the site was the same) by 0.006 eV (0.4%), and more held layers by 0.03 eV (1.7%), where the percentages are of those energies' mean size. The clean slab has no moment in rev-vdW-DF2, but r²SCAN+rVV10 has a magnetic state that is 2 meV an atom lower, which isn't used.", "method": "Plane-wave PAW DFT in our DFT code. rev-vdW-DF2 made the structures and vibrations, from starts that learned potentials proposed, and r²SCAN+rVV10, optB88-vdW and RPBE are single points on those structures. optB88-vdW is close kin to rev-vdW-DF2, so their agreement shows little, and RPBE has no dispersion, so it binds large fragments too weakly. A star marks what is adsorbed. Each fragment is alone in its cell on a clean face, where a film that grows is crowded and rough. Energies are electronic, with no zero-point energy unless they say so. The slab is Rh72, with its lowest 36 atoms held, in a cell of 1.07 nm² by 22.5 Å, with a dipole correction. Its k-mesh is 2×2 shifted for structures and 3×3 for energies, which are extrapolated from a Gaussian smearing of 0.2 eV. Each energy had a search for lower electronic states. rev-vdW-DF2's also tested for a magnet, and the other methods have spin only where it found one. Wavenumbers are with the slab held still, so by the reduced mass the stretch of a bond to one of its atoms is too low, by up to about half where that atom is much the lighter. Reactants and products are each at their lowest found, and apart, from runs that aren't among those timed here. Atoms count as bonded within 1.22 times the sum of their covalent radii plus 0.1 Å, and hollows of different stacking aren't told apart.", "search": "The learned potential PET-MAD began 18 scans and 40 guesses with the bonds half made, and refined the lowest, which it also tried at 24 other places. Another learned potential climbed from 32 copies of the lowest tops. DFT tried 4 of the lowest paths, and a lower one may exist. Moves between sites and conformers are taken to be faster than the step. One calculator jumped between all these structures, which is the likely cause of any warning on its trajectory's energy.", "known_errors": ["Against 15 barriers of small molecules on Ru, Rh, Ir and NiAl, derived from measurements (three are those of functionals that match molecular beams, one of them RPBE), the mean absolute error was 0.41 eV (46% of the mean size) in rev-vdW-DF2, 0.50 (55%) in r²SCAN+rVV10, 0.35 (39%) in optB88-vdW and 0.16 (18%) in RPBE. On average rev-vdW-DF2 put the 7 from the gas 0.56 eV (77%) too low, the 5 splittings on the surface 0.29 eV (31%) too low and the 3 recombinations 0.28 eV (22%) too high. In rev-vdW-DF2, 29 differences between them of over 0.2 eV (0.87 on average) were 58% off, and 86% had the right sign. So rev-vdW-DF2 missed our pass mark (0.2 eV and 25%, with differences under 50% off and 85% right in sign). RPBE met it. Trends between faces are barely tested. No measured case had a halogen, a precursor or a large ligand, or was on Mo or a silicide.", "A random 162 steps were searched again on PET-MAD alone, about three times as hard and from another seed. In rev-vdW-DF2 its top was over 0.1 eV lower (about 14% of a typical barrier) in 24, and that much higher in 11. Only 10 of the lower ones were converged saddles that lead to the products, and those were at most 0.5 eV lower.", "As a test of the program alone, VASP made r²SCAN+rVV10 single points on the same structures for 1099 steps of smaller fragments without spin. Its barriers differed from our DFT code's by a mean 0.004 eV (0.6% of their mean size), and by at most 0.03."], "outcome": "The top is a saddle that was converged on DFT's forces, with a negative curvature along its mode. DFT relaxations from its two sides gave the structures before and after it. Those could stop at 0.05 eV/Å, so either may be a shelf and no true minimum.", "top_above_the_reactants_eV": {"rev-vdW-DF2": 0.22, "r²SCAN+rVV10": 0.24, "optB88-vdW": 0.2, "RPBE": 0.2, "range": "0.04 eV, 19% of their mean size (0.04 eV without RPBE)"}, "reaction_energy_eV": {"rev-vdW-DF2": -0.74, "r²SCAN+rVV10": -0.86, "optB88-vdW": -0.69, "RPBE": -0.83, "range": "0.17 eV, 22% of their mean size (0.17 eV without RPBE)", "signs": "agree"}, "rates": {"about": "By transition-state theory, at kT/h over the highest in free energy of the top and the two sides, with no tunnelling, diffusion or count of equivalent paths. Where two fragments meet, a constant is per site, and is to be multiplied by both coverages. The adsorbate's atoms vibrate harmonically on a rigid slab, with imaginary modes and those under 50 cm⁻¹ raised to that, which understates the entropy of what is loosely bound.", "°C": [200, 300, 400], "forward": {"rev-vdW-DF2_zero_point_change_to_the_top_eV": -0.01, "rev-vdW-DF2_prefactor_over_the_top_at_300_°C_per_s": "2.4e+12", "log10_rate_constant_per_s": {"rev-vdW-DF2": [10.1, 10.6, 10.8], "r²SCAN+rVV10": [10.0, 10.4, 10.7], "optB88-vdW": [10.4, 10.8, 11.0], "RPBE": [10.3, 10.7, 11.0], "range": [0.4, 0.4, 0.3], "range_without_RPBE": [0.4, 0.4, 0.3]}}, "backward": {"rev-vdW-DF2_zero_point_change_to_the_top_eV": 0.03, "rev-vdW-DF2_prefactor_over_the_top_at_300_°C_per_s": "1.7e+12", "log10_rate_constant_per_s": {"rev-vdW-DF2": [1.6, 3.5, 4.8], "r²SCAN+rVV10": [0.2, 2.3, 3.8], "optB88-vdW": [2.4, 4.1, 5.3], "RPBE": [0.9, 2.9, 4.2], "range": [2.2, 1.8, 1.5], "range_without_RPBE": [2.2, 1.8, 1.5]}}}, "in_rev-vdW-DF2": {"apart": {"BHCl*": "B to 3 Rh; H to 1 Rh; Cl to 2 Rh", "BH*": "B to 5 Rh; H to 2 Rh", "Cl*": "Cl to 2 Rh"}, "along_the_path": {"before": {"eV_against_the_top_on_the_structures_mesh": -0.21, "parting_B1–Cl3_Å": 1.9, "bonded": "B to 3 Rh; H to 1 Rh; Cl to 2 Rh"}, "top": {"eV_against_the_top_on_the_structures_mesh": 0.0, "parting_B1–Cl3_Å": 2.52, "bonded": "B to 3 Rh; H to 1 Rh; Cl to 2 Rh"}, "after": {"eV_against_the_top_on_the_structures_mesh": -0.57, "parting_B1–Cl3_Å": 3.41, "bonded": "B to 4 Rh; Cl to 3 Rh"}}, "at_the_top": {"bonds_to_the_slab_Å": {"B1–Rh(s)": [2.03, 2.03, 2.08], "H2–Rh(s)": [1.86], "Cl3–Rh(s)": [2.41, 2.41]}, "own_bonds_Å": {"B1–H2": 1.3}, "bader_charge_e": -0.15, "bader_charges_e": {"B1": 0.66, "H2": -0.4, "Cl3": -0.41}, "work_function_eV": {"clean": 5.15, "with_it": 5.21}, "d_band_centre_of_the_bonded_atoms_when_clean_eV": -1.76, "largest_move_of_a_slab_atom_Å": 0.16, "wavenumbers_cm-1": "99i 141 225 329 383 501 542 784 1912", "structure_Å": "B1 0.00 0.00 0.12; H2 0.61 0.75 1.00; Cl3 -1.15 -1.41 1.88; Rh(s) -1.26 0.64 -1.33; Rh(s) 0.88 -1.10 -1.33; Rh(s) 1.24 1.52 -0.57; Rh(s) -2.69 -1.10 0.05; Rh(s) -0.54 -2.86 0.05"}}, "run_times": ["a search for a fragment's poses with the learned potential PET-MAD (75 atoms): 425 s on 16 vCPUs (Intel Xeon).", "a search for a step's saddles with the learned potential PET-MAD (75 atoms): 519 s on 16 vCPUs (AMD EPYC).", "rev-vdW-DF2 search for a saddle and its ends in our DFT code, with the learned potential PET-MAD choosing the steps, 2 runs (75 atoms): 353 to 626 s each on 16 vCPUs (AMD EPYC).", "rev-vdW-DF2 relaxation of a slab in our DFT code (72 atoms): 34 s on 16 vCPUs (AMD EPYC).", "rev-vdW-DF2 single point on a slab in our DFT code, with a search for lower electronic states, 3 runs (72 to 75 atoms): 15 to 625 s each on 16 vCPUs (AMD EPYC).", "r²SCAN+rVV10 single point on a slab in our DFT code, with a search for lower electronic states, 2 runs (72 to 75 atoms): 139 to 151 s each on 16 vCPUs (AMD EPYC).", "optB88-vdW single point on a slab in our DFT code, with a search for lower electronic states, 2 runs (72 to 75 atoms): 33 to 43 s each on 16 vCPUs (AMD EPYC).", "RPBE single point on a slab in our DFT code, with a search for lower electronic states, 2 runs (72 to 75 atoms): 38 to 57 s each on 16 vCPUs (AMD EPYC, Intel Xeon).", "searches for saddles and their ends with a learned potential, and not DFT (75 atoms): 29 s on one shared H100.", "rev-vdW-DF2 force constants of an adsorbate by finite differences in our DFT code (75 atoms): 496 s on 16 vCPUs (Intel Xeon)."]}